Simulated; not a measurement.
{"formula": "Mg4P6N12S", "space_group": "I-43m", "property": "Bader charges", "method": {"name": "r²SCAN, with Bader's analysis of the density", "program": "our DFT code", "known_error": "In our tests on over 100 crystals, our DFT code's and VASP's mean charges of an element differed by 0.01 e in the median, and by about 0.3 e at most, in perchlorates, where our DFT code's match a calculation with all the electrons."}, "notes": ["A Bader charge is not an oxidation state: in a salt it's usually smaller, and in an alloy it also counts how the atoms share the space.", "Our own script averages the atoms' charges, and gives any maximum of the density on a bond between two like atoms of a non-metal or metalloid to those atoms.", "The remaining notes are on the crystal's structure and ground state.", "The gap in r²SCAN is typically 20 to 30% too narrow, by our tests."], "structure": {"cell": {"a": 8.285}, "sites": [["Mg", "8c", 0.1712, 0.1712, 0.1712], ["P", "12d", 0.25, 0.5, 0], ["N", "24g", 0.1427, 0.1427, 0.4173], ["S", "2a", 0, 0, 0]], "relaxed_in": "r²SCAN", "starting_structure": "a measured one from the Crystallography Open Database"}, "values": {"mean_charges_e": {"Mg": 1.72, "P": 3.66, "N": -2.26, "S": -1.67}, "mean_basin_volumes_Å3": {"Mg": 5.6, "P": 3.4, "N": 16.7, "S": 41.0}}, "ground_state": {"method": "r²SCAN", "program": "our DFT code", "energy_above_hull_meV_per_atom": 0, "magnetic_order": "none"}, "run_times": {"this_property": ["Our DFT code, r²SCAN single point with Bader charges (23 atoms, 6×6×6 k-mesh): 24 s on 4 vCPUs (AMD EPYC)."]}}